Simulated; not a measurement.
{"formula": "La2MgFeO6", "space_group": "C2/m", "property": "relaxed structure and formation energy", "method": {"name": "r²SCAN+U (U = 2.5 eV on Fe)", "program": "dft", "known_error": "On oxides and halides with a U in our tests, it missed measured formation enthalpies by 0.03 eV per atom and volumes by 1% on average. Its competing phases and elements may have used any of our builds. Put on one zero, their energies agreed within 0.13 meV per atom in nine of ten, but about one magnetic run in fifty ended in another state."}, "notes": ["A learned potential took the relaxation's first steps, and DFT finished it. No distortion of lower symmetry was looked for, except any that an order of spins or orbitals brings, so the crystal may be unstable against one.", "The hull is built from a list of measured and predicted phases of these elements, in the same method. Most of those were relaxed by a learned potential and then loosely by DFT, which in a few left the potential's cell as it was.", "The energies of the metals with a U, and of O₂, F₂ and Cl₂, each have a shift that is fitted to measured formation enthalpies.", "A label such as O1 counts that element's sites, in the structure's order.", "Through its 9 O, La shares faces with 1 La, 1 Mg and 2 Fe, edges with 4 La, 3 Mg and 1 Fe, and corners with 6 La and 1 Fe. Through its 6 O, Mg shares faces with 2 La, edges with 6 La, and corners with 6 Fe. Through its 6 O, Fe shares faces with 4 La, edges with 2 La, and corners with 2 La and 6 Mg.", "The formation energy is relative to double hcp La, hcp Mg, Fe's fitted energy and O₂'s fitted energy.", "Its gap is called direct or indirect in the zone of the magnetic cell, which is twice as large as the crystal's primitive cell and folds its bands.", "In our tests on oxides, the gap in r²SCAN with a U missed measured ones by 0.5 eV on average, and was about as often too wide as too narrow.", "r²SCAN+U can choose the wrong magnetic order, or give one to a crystal that really has none."], "caution": "Some of these results are doubtful; see the notes after them.", "values": {"formation_energy_eV_per_atom": -2.99, "energy_above_hull_meV_per_atom": 15, "band_gap_eV": 1.11, "gap_is_direct": false, "least_direct_gap_eV": 1.13, "density_g_per_cm3": 6.3, "volume_Å3_per_atom": 11.97, "magnetic_order": "antiferromagnetic", "kind_of_order_is_decided_in_this_method": true, "net_moment_μB_per_formula_unit": 0.0, "dimensions_of_bonding": 3, "is_polar": false, "nearest_neighbours_Å": {"Fe–O": 1.86, "Mg–O": 2.02, "La–O": 2.34}, "neighbours": {"La": "9 O at 2.34 to 2.99 Å [3 more O at 3.12 to 3.16 Å]", "Mg": "6 O (2 at 2.02 and 4 at 2.05 Å) [MgO₆ octahedron, angles 86 to 94°]", "Fe": "6 O (4 at 1.86 and 2 at 2.09 Å) [FeO₆ octahedron, uneven bonds]", "O1": "1 Mg at 2.02 Å, 1 Fe at 2.09 Å and 3 La (1 at 2.34 and 2 at 2.74 Å)", "O2": "1 Fe at 1.86 Å, 1 Mg at 2.05 Å and 3 La (1 at 2.54, 1 at 2.55 and 1 at 2.99 Å)"}, "shortest_distances_of_other_pairs_Å": {"La–Fe": 3.36, "La–Mg": 3.36, "La–La": 3.83, "Mg–Fe": 3.86}, "lowest_mixture_of_other_formulas": [{"formula": "LaFeO3", "space_group": "Pnma", "share_of_atoms": 0.5, "formation_energy_eV_per_atom": -2.848, "structure_is_from": "the Materials Project"}, {"formula": "La2O2(O2)", "space_group": "C2/m", "share_of_atoms": 0.3, "formation_energy_eV_per_atom": -3.24, "structure_is_by_analogy": true}, {"formula": "MgO", "space_group": "Fm-3m", "share_of_atoms": 0.2, "formation_energy_eV_per_atom": -3.047, "structure_is_from": "the Materials Project"}], "energy_above_that_mixture_meV_per_atom": 15}, "structure": {"cell": {"a": 9.618, "b": 5.406, "c": 5.503, "beta": 123.24}, "sites": [["La", "4i", 0.2472, 0, 0.7437], ["Mg", "2a", 0, 0, 0], ["Fe", "2d", 0, 0.5, 0.5], ["O", "4i", 0.2471, 0, 0.1685], ["O", "8j", 0.0422, 0.2588, 0.3063]], "relaxed_in": "r²SCAN+U (U = 2.5 eV on Fe)", "before_relaxation": {"source": "a calculated one from the Materials Project", "space_group": "P-1", "cell": {"a": 5.465, "b": 5.531, "c": 5.574, "alpha": 118.65, "beta": 90.12, "gamma": 118.87}, "sites": [["La", "2i", 0.245, 0.4923, 0.7418], ["Mg", "1a", 0, 0, 0], ["Fe", "1f", 0.5, 0, 0.5], ["O", "2i", 0.2014, 0.9139, 0.6811], ["O", "2i", 0.2432, 0.4977, 0.1638], ["O", "2i", 0.3204, 0.102, 0.3019]]}}, "notes_on_the_results": {"notes": ["The crystal's relaxation began in space group P-1 with 10 atoms in the primitive cell, and ended within 0.03 Å of the higher symmetry of space group C2/m.", "Another structure of this formula, one from the Materials Project in space group R-3, lies 12 meV per atom above the crystal.", "In rougher runs, whose k-points may differ, another magnetic order lies only 1.8 meV per Fe above the one that is given, and has a gap in r²SCAN+U that is about 0.3 eV narrower.", "Occupations of the d shells' natural orbitals, out of 1 for each spin, with U = 2.5 eV on Fe: Fe, majority 1.00 × 3, 0.99, 0.69 and minority 0.38, 0.31, 0.16, 0.14 × 2.", "The electrons with a U may settle in several states, and this is the lowest that a search found in this cell."]}, "run_times": {"relaxation_and_ground_state": ["The learned potential PET-OMat, first guess at the structure, which DFT may not use (10 atoms): 15 s on 4 vCPUs (AMD EPYC).", "r²SCAN+U single point, 10 runs: from 13 s (10 atoms, 5×5×5 k-mesh, light settings) to 24 s (10 atoms, 100 k-points, spin-polarised) on 4 vCPUs (AMD EPYC), summing to 2.8 min.", "r²SCAN+U single point, 9 runs (spin-polarised): from 8 s (20 atoms, 60 k-points, light settings) to 24 s (20 atoms, 196 k-points) on 16 vCPUs (AMD EPYC), summing to 1.9 min.", "r²SCAN+U search for the lowest filling of the orbitals, 3 runs (spin-polarised, light settings): from 10 s (20 atoms, 12 k-points) to 50 s (10 atoms, 3×3×3 k-mesh) on 4 vCPUs (AMD EPYC), summing to 1.8 min.", "r²SCAN+U relaxation, 5 runs (spin-polarised): from 18 s (20 atoms, 36 k-points, 7 steps) to 33 s (10 atoms, 210 k-points, 8 steps) on 16 vCPUs, summing to 2.1 min.", "r²SCAN+U single point with band energies, 3 runs (20 atoms, 196 k-points, spin-polarised): from 20 s (bands at 83 k-points) to 40 s (bands at 144 k-points) on 16 vCPUs (AMD EPYC), summing to 82 s.", "Together these used 1.7 vCPU-hours."]}}